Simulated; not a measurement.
{"formula": "BaSn2S5", "space_group": "Pccn", "property": "dielectric response", "method": {"name": "r²SCAN perturbation theory for the field, and r²SCAN+rVV10 finite displacements for the vibrations, at 0 K", "program": "dft", "known_error": "In our tests against measurements, in r²SCAN, electronic permittivities of main-group and closed-shell compounds were typically 4% too high (65 crystals), and static ones under 20 were 4% off (85, mostly measured at room temperature)."}, "notes": ["The indices and the reflectance, at normal incidence, hold well below the gap and above the vibrations, and the polarisability is by Clausius and Mossotti's relation. A single permittivity is a mean over directions, and the single index and the reflectance follow from the mean electronic permittivity. The principal indices are listed lowest first, and the birefringence is their spread.", "Tensors have x along a and y in the plane of a and b, and a Born tensor is that of the atom at its site's listed position, with a row for each direction of the field. An element's sites are numbered in the structure's order.", "The listed frequencies are harmonic, at Γ and transverse, with each degenerate set given once. Stability away from Γ wasn't calculated.", "The values leave out spin–orbit coupling.", "The remaining notes are on the crystal's structure and ground state.", "The gap in r²SCAN+rVV10 is typically 20 to 30% too narrow, by our tests."], "values": {"static_permittivity": 12.1, "electronic_permittivity": 6.21, "ionic_permittivity": 5.9, "refractive_index": 2.49, "principal_refractive_indices": [2.36, 2.531, 2.576], "birefringence": 0.216, "reflectance_below_the_gap": 0.182, "electronic_polarisability_Å3_per_formula_unit": 30.7, "static_permittivity_tensor": [[15.1, 0, 0], [0, 11.7, 0], [0, 0, 9.47]], "electronic_permittivity_tensor": [[6.64, 0, 0], [0, 6.41, 0], [0, 0, 5.57]], "born_charges_e": [{"site": "Ba", "mean": 2.84, "tensor": [[2.72, 0.2, 0], [0.12, 2.71, 0], [0, 0, 3.08]]}, {"site": "Sn", "mean": 3.61, "tensor": [[4.7, 0.23, 0.26], [0.22, 3.56, -0.59], [0.24, -0.02, 2.57]]}, {"site": "S1", "mean": -1.95, "tensor": [[-1.79, -0.04, 0], [-0.13, -2.96, 0], [0, 0, -1.11]]}, {"site": "S2", "mean": -2.09, "tensor": [[-2.66, -0.17, 0.09], [-0.28, -1.74, -0.16], [-0.07, -0.07, -1.86]]}, {"site": "S3", "mean": -1.97, "tensor": [[-2.51, 0.11, 0.43], [0.08, -1.7, 0.07], [0.3, 0.16, -1.69]]}], "infrared_active_frequencies_cm-1": [28, 47, 53, 57, 65, 68, 72, 88, 88, 94, 97, 128, 137, 161, 173, 175, 176, 179, 191, 227, 231, 241, 266, 266, 267, 301, 305, 307, 314, 316, 318, 329, 331, 334], "permittivity_that_each_adds": [0.0, 0.03, 0.05, 0.03, 0.09, 0.08, 0.11, 0.52, 0.2, 0.06, 0.01, 0.03, 0.01, 0.14, 0.57, 0.26, 1.11, 0.54, 0.18, 0.12, 0.17, 0.6, 0.0, 0.21, 0.01, 0.04, 0.0, 0.34, 0.08, 0.02, 0.0, 0.02, 0.08, 0.16], "other_optical_frequencies_cm-1": [51, 53, 59, 64, 64, 70, 73, 74, 76, 78, 82, 82, 92, 107, 107, 108, 113, 116, 122, 126, 142, 143, 147, 152, 154, 161, 163, 165, 168, 170, 171, 180, 185, 194, 201, 217, 219, 231, 235, 257, 269, 274, 294, 300, 300, 307, 310, 314, 315, 324, 336, 337, 338, 343, 347, 347, 355, 355, 355], "highest_polar_longitudinal_frequency_cm-1": 358}, "structure": {"cell": {"a": 6.673, "b": 10.693, "c": 11.352}, "sites": [["Ba", "4c", 0.25, 0.25, 0.1979], ["Sn", "8e", 0.2463, 0.5597, 0.4716], ["S", "4d", 0.25, 0.75, 0.3438], ["S", "8e", 0.0499, 0.5287, 0.6505], ["S", "8e", 0.0708, 0.1357, 0.4364]], "relaxed_in": "r²SCAN+rVV10", "starting_structure": "a measured one from the Crystallography Open Database"}, "ground_state": {"method": "r²SCAN+rVV10", "program": "dft", "energy_above_hull_meV_per_atom": 6, "magnetic_order": "none"}, "notes_on_the_results": {"notes": ["Of the 5.90 that the ions add to the mean permittivity, 1.11 comes from the vibration at 176 cm⁻¹ (kinetic energy 84% S and 14% Sn), 0.60 from that at 241 cm⁻¹ (88% S and 12% Sn) and 0.57 from that at 173 cm⁻¹ (82% S and 16% Sn). The lowest vibration that adds 0.1 or more is at 72 cm⁻¹ (53% Ba, 29% Sn and 18% S), and adds 0.11. The polar vibrations' mean frequency, weighted by what each adds and taken over inverse squares, is 141 cm⁻¹. That leaves out those under 57 cm⁻¹, which together add only 0.08.", "The lowest optical vibration's kinetic energy is 52% Sn, 31% S and 17% Ba, and the highest one's 92% S.", "The structure's symmetry forbids piezoelectricity."]}, "run_times": {"this_property": ["r²SCAN+rVV10 finite-difference Γ-point phonons with their ground state (32 atoms, 24 k-points): 7.5 min on 16 vCPUs (AMD EPYC).", "r²SCAN DFPT permittivity and Born charges with their ground state (32 atoms, 24 k-points, further k-points of its own for the field's response): 65 s on 16 vCPUs (AMD EPYC).", "Together these used 2.3 vCPU-hours."]}}